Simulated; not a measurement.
{"formula": "MnO", "space_group": "Fm-3m", "property": "sound speeds, the Debye temperature, and rough estimates of the thermal conductivity", "method": {"name": "Christoffel's equation for sound, starting from the crystal as relaxed in r²SCAN", "program": "VASP 6.6.1", "run_in": "r²SCAN", "by_quantity": ["Debye temperature, longitudinal speed of sound, transverse speed of sound: r²SCAN, from the elastic constants"], "in_general": "The elastic constants, from strained cells in the ground state's own method, give the speeds and the Debye temperature. Cahill's model gives the conductivity of a glass, and Slack's formula a rough one for the crystal, with no scattering calculated and the anharmonicity guessed from Poisson's ratio. In our test on 51 measured crystals, with r²SCAN's elastic constants, Slack's was typically off by a factor of 2.6, either way. The ground state's own program gives the stresses. Our own scripts fit the elastic constants to them, and apply the published formulas."}, "structure": {"cell": {"a": 4.415}, "sites": [["Mn", "4a", 0, 0, 0], ["O", "4b", 0.5, 0.5, 0.5]], "relaxed_in": "r²SCAN", "starting_structure": "a measured one from the Crystallography Open Database"}, "values": {"longitudinal_sound_speed_of_a_polycrystal_in_km/s": 6.71, "shear_sound_speed_of_a_polycrystal_in_km/s": 3.36, "Debye_mean_of_the_sound_speeds_in_km/s": 3.75, "highest_sound_speed_in_any_direction_in_km/s": 6.91, "lowest_sound_speed_in_any_direction_in_km/s": 2.96, "acoustic_impedance_of_a_polycrystal_in_MRayl": 36.7, "Debye_temperature_from_the_elastic_constants_in_K": 506, "least_lattice_thermal_conductivity_at_300_K_by_Cahill's_model_in_W/(m_K)": 1.24, "lattice_thermal_conductivity_at_300_K_by_Slack's_formula_in_W/(m_K)": 16.2}, "notes_on_the_results": {"notes": ["Sound, from the elastic constants by VASP's r²SCAN: in a polycrystal 6.71 km/s lengthwise and 3.36 in shear, from a bulk modulus of 164 GPa, a shear modulus of 61.7 GPa and a density of 5.48 g/cm³. Its acoustic impedance is 36.7 MRayl.", "The three waves' speeds in km/s are 6.46, 3.65 and 3.65 along a. Over all directions they range from 2.96 to 6.91.", "Debye temperature: 506 K, from a mean speed of 3.75 km/s, which is over the single crystal's directions and weights the slowest waves most.", "Cahill's model gives 1.24 W/(m K) at 300 K for the conductivity that its lattice would have as a glass, which is roughly the least that it could have.", "Slack's formula gives 16 W/(m K) at 300 K, for 2 atoms in the primitive cell and a Grüneisen parameter of 2.00, which is only guessed from Poisson's ratio, 0.33. No scattering of phonons was calculated."]}, "run_times": {"this_calculation": ["The learned potential PET-OMat, finite-difference Hessian to precondition DFT's relaxation, 5 runs (4 atoms): 1 s each on 4 vCPUs (AMD EPYC), summing to 5 s.", "VASP, r²SCAN relaxation in a fixed cell for the elastic constants, 5 runs (4 atoms, 500 k-points, spin-polarised, 1 step): 49 s to 1.8 min each on 16 vCPUs, summing to 6.4 min.", "Together these used 1.7 vCPU-hours."]}}